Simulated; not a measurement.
{"formula": "C12H24MnN10O10", "space_group": "P-1", "property": "band gap", "method": {"name": "HSE06, without phonons or spin–orbit coupling", "program": "dft", "known_error": "In our tests on eight chalcogenides of divalent manganese, HSE06 missed the measured gap by 0.3 eV on average, and was about 1 eV too narrow in the one oxide."}, "notes": ["The least direct gap is taken within one spin.", "Excitations within a partly filled d shell can absorb light far below this gap.", "Coordinates of k are in the reciprocal axes of the conventional cell.", "The remaining notes are on the crystal's structure and ground state.", "r²SCAN+rVV10 can choose the wrong magnetic order, or give one to a crystal that really has none."], "caution": "The crystal's structure or ground state is in some doubt; see the notes after the results.", "values": {"band_gap_eV": 3.82, "gap_type": "between opposite spins", "valence_top_at": "zone-boundary point k = (0.5, 0, 0)", "conduction_bottom_at": "zone-boundary point k = (0, 0, 0.5)", "least_direct_gap_eV": 3.86, "least_direct_gap_at": "zone-boundary point k = (0, 0, 0.5)"}, "structure": {"cell": {"a": 7.588, "b": 7.551, "c": 9.66, "alpha": 77.11, "beta": 82.38, "gamma": 66.09}, "sites": [["Mn", "1a", 0, 0, 0], ["C", "2i", 0.1194, 0.5201, 0.7584], ["C", "2i", 0.2135, 0.5237, 0.5063], ["C", "2i", 0.2849, 0.0068, 0.3707], ["C", "2i", 0.355, 0.4279, 0.406], ["C", "2i", 0.4171, 0.2587, 0.6905], ["C", "2i", 0.4863, 0.7426, 0.5517], ["O", "2i", 0.0708, 0.0835, 0.7735], ["O", "2i", 0.0674, 0.675, 0.4792], ["O", "2i", 0.2152, 0.7072, 0.011], ["O", "2i", 0.2225, 0.095, 0.0437], ["O", "2i", 0.4464, 0.1871, 0.8174], ["N", "2i", 0.2563, 0.4294, 0.6475], ["N", "2i", 0.3686, 0.4718, 0.2621], ["N", "2i", 0.3796, 0.8006, 0.667], ["N", "2i", 0.4555, 0.8288, 0.4123], ["N", "2i", 0.4732, 0.6658, 0.7786], ["H", "2i", 0.0016, 0.1857, 0.6953], ["H", "2i", -0.0043, 0.4783, 0.7708], ["H", "2i", 0.0708, 0.6792, 0.727], ["H", "2i", 0.1799, 0.9851, 0.7273], ["H", "2i", 0.1796, 0.9711, 0.3284], ["H", "2i", 0.1913, 0.4726, 0.8578], ["H", "2i", 0.221, 0.0716, 0.464], ["H", "2i", 0.2662, 0.6311, 0.1044], ["H", "2i", 0.2826, 0.1453, 0.9567], ["H", "2i", 0.3244, 0.6816, 0.9399], ["H", "2i", 0.3311, 0.9925, 0.096], ["H", "2i", 0.3262, 0.1104, 0.2898]], "relaxed_in": "r²SCAN+rVV10", "starting_structure": "a measured one from the Crystallography Open Database"}, "ground_state": {"method": "r²SCAN+rVV10", "program": "dft", "energy_above_hull_meV_per_atom": 164, "band_gap_eV": 1.97, "magnetic_order": "ferromagnetic", "kind_of_order_is_decided_in_this_method": false}, "notes_on_the_results": {"notes": ["The valence top is in the majority spin, and the conduction bottom in the other.", "The remaining notes are on the crystal's structure and ground state.", "Its volume ends 8% smaller and its cell's b ends 7% shorter than in the measured structure from which it began. The calculation leaves out thermal and zero-point expansion.", "The magnetic order is undecided, since the lowest states are too close to rank with confidence. The spins lie 7.6 Å or more apart and hardly couple, so they would be paramagnetic at all but the lowest temperatures."]}, "run_times": {"this_property": ["HSE06 single point with band energies (57 atoms, 18 k-points, bands at 6 k-points, spin-polarised): 47 s on 16 vCPUs (AMD EPYC)."]}}